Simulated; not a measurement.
{"formula": "Y2Sc2CBi2", "space_group": "I4/mmm", "property": "magnetic ground state among collinear orders", "method": {"name": "r²SCAN", "program": "dft", "known_error": "On metals with no moment on V to Ni or in an f shell in our tests, it told rightly whether a magnet has a net moment or is an antiferromagnet in 4 of 7, gave moments to 7 of 18 that have no magnetic order, and made weak magnets' moments several times too large. Its competing phases and elements may have used any of our builds. Put on one zero, their energies agreed within 0.13 meV per atom in nine of ten, but about one magnetic run in fifty ended in another state."}, "notes": ["The moments are spins alone, and a site's is that within a sphere whose radius is about 0.4 of its atom's shortest bond.", "The values with spin–orbit coupling rest on a further run, with no atom moved and the spins started along c. All the others leave it out.", "The polarisation is averaged over about 0.1 eV."], "caution": "Some of these results are doubtful; see the notes after them.", "structure": {"cell": {"a": 4.549, "c": 15.95}, "sites": [["Y", "4e", 0, 0, 0.1574], ["Sc", "4c", 0, 0.5, 0], ["C", "2a", 0, 0, 0], ["Bi", "4e", 0, 0, 0.3602]], "relaxed_in": "r²SCAN", "starting_structure": "a calculated one from the Alexandria database"}, "values": {"magnetic_order": "ferromagnetic", "kind_of_order_is_decided_in_this_method": true, "net_moment_μB_per_formula_unit": 1.49, "magnetisation_T": 0.11, "site_moments_μB": {"Y": 0.11, "Sc": 0.19, "C": -0.05, "Bi": -0.03}, "spin_polarisation_at_fermi_level_percent": 20, "with_spin_orbit": {"sizes_of_spin_moments_μB": {"Sc": 0.21}, "net_spin_moment_μB_per_formula_unit": 1.62}, "without_it_on_the_same_k_points": {"sizes_of_spin_moments_μB": {"Sc": 0.21}, "net_spin_moment_μB_per_formula_unit": 1.57}, "list_of_orders": [{"order": "parallel spins", "energy_meV_per_magnetic_atom": 0}, {"order": "no moments", "energy_meV_per_magnetic_atom": 16.2}]}, "ground_state": {"method": "r²SCAN", "program": "dft", "energy_above_hull_meV_per_atom": 0}, "notes_on_the_results": {"notes": ["By their coarse meshes of k-points, the list's energies can be several meV off.", "DFT often gives a metal weak moments that the real one lacks, so this one's may not be real.", "This is the lowest state found from nine collinear starts. The list's distances and energies, per Y or Sc atom, are from rougher runs with fewer k-points, on the structure relaxed from parallel spins. With the two compared states relaxed and with the full k-points, the best other state lies 14.2 meV per Y or Sc atom higher."]}}